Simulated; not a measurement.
{"formula": "YbPt2Si2", "space_group": "I4/mmm", "property": "barrier to an atom's migration", "of": {"atom": "Yb", "mechanism": "vacancy", "path": "the easiest"}, "method": {"name": "r²SCAN in a supercell, on paths from nudged elastic bands in the learned potential PET-OMat", "program": "The DFT code, with UPET 0.3.1 and ASE 3.30 for the paths", "known_error": ""}, "notes": ["The barrier is the least energy, above the lowest form of one isolated vacancy, at which the hops that were found join into an endless path. The energy to make the vacancy, its binding to other defects, and zero-point motion are left out.", "The supercell has 45 atoms and repeats every 9.8 Å, with the crystal's lattice held. The vacancy is neutral, since the crystal is a metal.", "The potential's own figures and the size corrections come from structures that the learned potential PET-OMat relaxed and DFT didn't. The potential was trained on PBE.", "Only hops between Yb's own sites were tried, though in an alloy a path through another element's may be lower.", "Each energy has its own size correction, for the strain between the defect and its periodic copies, which the potential finds in a cell of 270 atoms.", "The search follows a limited number of forms and hops, and can miss a lower path.", "Fixed settings of the search for hops, unless a run says otherwise: BFGS relaxes the defect's forms to 0.015 eV/Å or for 150 steps, whichever comes first. Each hop is first relaxed halfway along, in up to 5 of the roomiest ways past the atoms in between. Only hops that may bear on a barrier, and a few more, get a band, by one of those ways. Another way gets one only if its middle lies below that band's top, so a lower way can be missed. A band starts with 5 to 9 images between its ends, and has springs of 1 eV/Å² and the improved tangent. FIRE moves it to 0.3 eV/Å or for 25 steps, and then, with its top image climbing and looser limits for the others, to 0.04 eV/Å or for 80 steps. A band that passes a resting place is split there. A top image that hasn't settled is then moved on its own, by BFGS. A hop is given up if its ends relax to other places, if over 0.12 eV/Å is left on its top image, or if an atom jumps over 2.2 Å between images. In a larger cell BFGS relaxes each form and saddle to 0.01 eV/Å or for 110 steps, with a saddle kept from moving along its unstable mode, or along its band if none is found. It counts as lost there if its fastest atom's distance to one of its 4 nearest neighbours changes by over 0.3 Å. Any band still running 120 minutes into the search is stopped, and so is any relaxation at 180 minutes.", "Fixed settings of the denser bands in PET-OMat: up to 12 hops that still have no saddle, and may decide the easiest path or the barrier that was asked for, get such bands from two starts, and keep the lower. Those have 7 to 35 images between their ends, whatever number the run has set, and springs of 5 eV/Å². FIRE moves them whole for up to 250 steps, and only then do their top images climb, by BFGS. They are given up 220 minutes into the search, and in this potential the search's other two limits on time are 180 minutes longer than usual.", "Fixed settings of DFT's correction of a hop: it takes up to 10 quasi-Newton steps, which start from the potential's force constants and move no atom over 0.2 Å. They end once the next is predicted to change the energy by under 0.02 eV, or 0.06 after the last that is allowed, and that change is added. A saddle whose first forces reach 0.15 eV/Å (rms) is also tested by a step off it, if any step is left.", "The values leave out spin–orbit coupling.", "The remaining notes are on the crystal's structure and ground state.", "A real form can lie above another if it is made at high pressure or temperature. DFT can also misrank two forms, as r²SCAN puts rutile above anatase, and hcp Co above bcc.", "r²SCAN binds trivalent Yb too weakly, by about 0.6 eV for each Yb atom beyond its usual error, and divalent YbCl₂ by 0.4, in our tests against measurement. It also puts Yb's filled 4f levels too high, which narrows the gap of a compound of divalent Yb or closes it."], "caution": "Some of these results are doubtful; see the notes after them.", "structure": {"cell": {"a": 4.171, "c": 9.821}, "sites": [["Yb", "2a", 0, 0, 0], ["Pt", "4d", 0, 0.5, 0.25], ["Si", "4e", 0, 0, 0.3802]], "relaxed_in": "r²SCAN", "starting_structure": "a calculated one from the Materials Project"}, "values": {"barrier_eV": 3.17, "path_crosses_the_crystal": "in the ab plane", "hops_calculated_in_DFT": [{"between": "two Yb sites", "length_Å": 4.17, "direction": "along a", "saddle_above_the_lowest_form_eV": 3.17}], "neighbours_of_the_moving_atom": {"at_the_limiting_saddle": "4 Si at 2.72 to 2.79 Å and 2 Pt at 2.80 Å", "nearest_other_atom_there": "Pt at 3.35 Å", "nearest_Si_there_had_they_not_moved": "2.39 Å", "nearest_Si_when_it_is_on_its_lattice_site": "8 at 3.18 Å"}, "size_correction_in_the_barrier_eV": 0.19, "by_the_learned_potential_alone": {"barrier_eV": 3.13, "energies_along_the_limiting_hop_without_size_correction_eV": [0.01, 0.23, 0.94, 2.31, 2.95, 2.32, 1.06, 0.32, 0.01], "limiting_hop_bows_by_Å": 0.0}}, "ground_state": {"method": "r²SCAN", "program": "dft", "energy_above_hull_meV_per_atom": 60, "magnetic_order": "none"}, "notes_on_the_results": {"notes": ["In PET-OMat the perfect supercell is slightly unstable: relaxed from small random shifts, its atoms end up to 0.16 Å from their sites, and its energy falls by 1.1 meV per atom, or 0.05 eV in all. The hops are those of the distorted supercell, with one of each kind standing for the rest.", "On the potential's vacancy and saddle, r²SCAN found forces of 0.43 eV/Å (rms). Relaxing them in r²SCAN moved atoms by up to 0.08 Å. That took 3 steps for the vacancy and 2 steps for the saddle.", "Of 3 candidate hops, the potential has a finished band for 1. The search dropped 1 of the 3 beforehand, for lying over about 5 eV halfway or for sliding to another resting place. Those with no finished band include one of 5.90 Å along ⟨110⟩, whose roughly relaxed middle lies at 4.48 eV.", "No barrier is given for all three directions, since the search in the learned potential found no path in all three directions among the hops of up to 6.3 Å that it screened. It dropped 1 of those, for lying over about 5 eV halfway or for sliding to another resting place. Longer hops weren't tried.", "The potential's own barrier is rough, as any over 3 eV is, since a potential learns few cells that are so squeezed. PET-OMat learned Yb at one fixed valence.", "In the supercell the potential has 2.95 eV for the saddle that limits its own easiest path, and on the same structures, with no atom moved, a second potential, MACE-MPA-0, has 3.41 eV.", "The remaining notes are on the crystal's structure and ground state.", "The crystal lies 60 meV per atom above another structure of this formula, one built by analogy with a form of ErPt₂Si₂, in space group P4/nmm.", "Spin–orbit coupling takes the ground state's density of states at the Fermi level from 0.79 to 1.20 per eV per atom. So large a change may come from a sharp peak, and is then unreliable."]}, "run_times": {"this_property": ["The learned potential PET-OMat, relaxations and nudged elastic bands for a vacancy's hops, then single points of the smaller cell in MACE-MPA-0 (44 atoms, at least 1 path, minima and saddles relaxed again with 269 atoms): 6.5 min on 16 vCPUs (AMD EPYC).", "The learned potential PET-OMat, finite-difference Hessian to precondition DFT's steps, 2 runs (44 atoms): 21 s each on 4 vCPUs (AMD EPYC).", "r²SCAN single point, 8 runs (44 atoms, 96 k-points): 47 s to 2.7 min each on 16 vCPUs, summing to 16 min.", "Together these used 6.0 vCPU-hours."]}}